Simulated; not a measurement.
{"material": "amorphous Al₅₄Si₄₆ oxynitride with 14% N", "family": "amorphous high-κ oxides", "design": {"base": "Al", "second": "Si", "second_percent": 46, "third": null, "third_percent": 0, "fourth": null, "fourth_percent": 0, "nitrogen": 14}, "nominal_atomic_percent": {"Al": 20.64, "N": 8.65, "O": 53.14, "Si": 17.58}, "method": "One cell of this glass, which learned potentials quenched from the melt and DFT then relaxed. One cell's values scatter about the glass's. Springs kept the hot anions from pairing. So fast a quench leaves more disorder than a real glass has, and the composition may really crystallise or unmix. VASP then calculated the cells in r²SCAN+rVV10 at one k-point, without spin. A cell counts as relaxed if no force is over 0.15 eV/Å. A learned potential proposes how the ions follow a strain or a field, and directions in which it slides are pinned. That can leave one cell's modulus a fifth too high. The moduli are Voigt's averages, an upper bound. Neighbours are counted within 1.32 times the cation's usual distance to its three nearest anions, and their means are over the cations. The mean bond length averages each kind of bond's median. The formation energy is from the elements' crystals and molecules, whose runs had their own cutoff and k-meshes, with no correction. The electrons' responses are plain r²SCAN's. The spectrum is of independent electrons on a finer mesh, with the empty bands raised by HSE06's shift. Tauc's line is fitted where α is 30,000 to 200,000 per cm, and no gap is given where it ends well below the cells' lowest transitions. The index is at 633 nm, from ε∞ in a finite field, with that spectrum's dispersion.", "check_against_measurements": {"summary": "Against measurements on dense films and bulk glasses of oxides and oxynitrides, this method's mean error, and its root-mean-square error in a change, were: density 1% low and 5% (45 cases); Young's modulus 18% low and 21% (29 cases); index 1% high and 3% (34 cases); dielectric constant κ 3% low and 37% (76 cases); Tauc gap 13% low and 23% (31 cases, and 1 with no value). Over amorphous materials of all sorts, they were 1% high and 2% for 50 bond lengths, and 1% high and 13% for 53 coordination numbers. No formation energy or thermal conductivity was compared.", "properties": {"density": {"bar": "met", "least_change_taken_as_resolved": "12%"}, "Young's modulus": {"bar": "missed, with an error in a change of 21% (23% among films), against a bar of 11% and 64% for predicting no change", "least_change_taken_as_resolved": "26%"}, "refractive index": {"bar": "missed, with an error in a change of 4.1% among films, against a bar of 3.5% and 19% for predicting no change", "least_change_taken_as_resolved": "7%"}, "dielectric constant κ": {"bar": "missed, with an error in a change of 37% (45% among films), against a bar of 15% and 90% for predicting no change", "least_change_taken_as_resolved": "57%"}, "Tauc gap": {"bar": "missed, with an error in a change of 23%, against a bar of 9% and 39% for predicting no change", "least_change_taken_as_resolved": "26%"}, "mean bond length": {"bar": "missed, with an error in a change of 2.7% among films, against a bar of 2% and 22% for predicting no change", "least_change_taken_as_resolved": "4%"}, "mean coordination number": {"bar": "missed, with an error in a change of 13% (15% among films), against a bar of 10% and 69% for predicting no change", "least_change_taken_as_resolved": "17%"}}}, "atoms_in_the_cell": {"Al": 20, "N": 8, "O": 52, "Si": 17}, "density_g_per_cm3": 2.728, "youngs_modulus_gpa": 112.954, "mean_coordination": 4.216, "mean_bond_length_angstrom": 1.741, "formation_energy_ev_per_atom": -2.763, "static_dielectric_constant": 6.027, "refractive_index": 1.629, "tauc_gap_ev": 5.832, "bulk_modulus_gpa": 79.882, "shear_modulus_gpa": 44.669, "electronic_dielectric_constant": 2.615, "hse06_gap_between_levels_at_gamma_ev": 4.496, "failures": [], "structure_from_the_learned_potential": {"cubic_cell_side_angstrom": 10.618, "positions_angstrom": {"Al": [[6.829, 0.483, 2.351], [4.02, 10.301, 9.579], [2.422, 3.386, 0.702], [3.072, 8.077, 0.96], [1.953, 0.301, 2.46], [7.86, 5.235, 4.255], [8.361, 4.269, 6.742], [5.662, 0.579, 7.264], [9.39, 5.077, 9.715], [10.525, 6.042, 7.637], [10.149, 1.084, 6.932], [10.016, 9.832, 4.543], [6.686, 8.826, 9.373], [10.445, 6.642, 4.812], [0.684, 8.488, 2.291], [10.162, 8.076, 9.787], [4.808, 10.275, 4.128], [5.094, 3.472, 7.068], [8.353, 8.8, 0.947], [2.495, 4.659, 8.33]], "N": [[9.243, 1.041, 5.241], [0.254, 10.561, 2.983], [7.379, 7.535, 1.902], [6.585, 0.864, 4.175], [4.237, 3.104, 1.196], [2.032, 3.307, 9.553], [7.847, 3.426, 4.9], [1.135, 4.843, 7.092]], "O": [[10.167, 0.939, 8.641], [3.482, 8.502, 9.785], [10.596, 8.185, 3.924], [7.268, 0.088, 6.794], [3.687, 0.713, 3.072], [4.605, 7.605, 1.501], [5.312, 3.462, 3.876], [6.889, 3.746, 7.695], [8.413, 10.424, 1.906], [2.946, 0.691, 8.635], [10.579, 9.996, 6.326], [8.405, 5.819, 0.226], [5.572, 2.127, 6.058], [7.904, 1.717, 9.469], [9.272, 2.191, 2.832], [9.769, 3.432, 9.921], [6.344, 3.724, 10.213], [0.02, 6.402, 9.402], [8.305, 9.351, 4.672], [3.418, 3.245, 7.545], [0.143, 3.238, 4.834], [5.816, 7.333, 9.188], [6.524, 9.36, 0.457], [4.314, 0.325, 0.541], [0.614, 8.85, 8.67], [6.533, 2.014, 1.631], [2.122, 9.421, 1.575], [4.324, 7.866, 7.158], [5.514, 9.992, 8.649], [3.651, 5.516, 3.561], [0.157, 7.408, 6.523], [2.201, 1.679, 1.401], [10.066, 1.166, 0.534], [1.928, 7.074, 1.976], [4.737, 4.821, 6.028], [6.271, 5.906, 4.299], [8.928, 5.371, 8.01], [5.783, 9.663, 2.732], [10.146, 8.415, 0.933], [3.913, 8.74, 4.467], [4.582, 10.368, 6.052], [6.502, 4.801, 1.817], [9.07, 5.662, 5.501], [8.795, 5.501, 2.842], [9.632, 3.022, 7.021], [8.456, 8.635, 9.694], [1.275, 2.045, 6.996], [5.46, 1.939, 8.467], [1.818, 4.532, 1.815], [3.43, 6.014, 8.86], [1.103, 5.77, 4.099], [2.248, 9.078, 6.526]], "Si": [[6.743, 2.736, 9.038], [7.742, 5.894, 1.665], [7.77, 0.119, 5.273], [2.15, 5.652, 2.902], [3.887, 1.509, 1.531], [5.962, 8.375, 1.706], [5.896, 3.448, 1.144], [6.34, 2.504, 4.67], [0.519, 3.457, 6.435], [2.406, 2.169, 8.359], [9.527, 1.864, 9.773], [9.318, 2.527, 4.433], [4.931, 5.013, 4.433], [4.285, 7.363, 8.717], [9.736, 0.832, 2.058], [0.79, 8.837, 7.1], [3.769, 8.902, 6.059]]}}, "structure_relaxed_by_dft": {"cubic_cell_side_angstrom": 10.608, "positions_angstrom": {"Al": [[6.812, 0.474, 2.334], [4.01, 10.288, 9.567], [2.4, 3.379, 0.693], [3.067, 8.062, 0.955], [1.953, 0.304, 2.443], [7.858, 5.246, 4.265], [8.355, 4.257, 6.746], [5.662, 0.577, 7.256], [9.39, 5.078, 9.714], [10.519, 6.038, 7.626], [10.14, 1.09, 6.917], [10.018, 9.829, 4.537], [6.687, 8.831, 9.371], [10.449, 6.65, 4.822], [0.69, 8.479, 2.291], [10.157, 8.069, 9.788], [4.795, 10.265, 4.126], [5.079, 3.463, 7.068], [8.345, 8.795, 0.952], [2.487, 4.642, 8.334]], "N": [[9.24, 1.045, 5.225], [0.259, 10.558, 2.982], [7.372, 7.529, 1.91], [6.586, 0.869, 4.164], [4.218, 3.118, 1.184], [2.002, 3.288, 9.542], [7.84, 3.431, 4.9], [1.139, 4.84, 7.085]], "O": [[10.164, 0.943, 8.626], [3.482, 8.49, 9.774], [10.603, 8.185, 3.926], [7.27, 0.093, 6.784], [3.679, 0.718, 3.069], [4.599, 7.588, 1.493], [5.306, 3.465, 3.869], [6.884, 3.732, 7.679], [8.404, 10.417, 1.904], [2.932, 0.672, 8.617], [10.578, 9.995, 6.312], [8.411, 5.823, 0.233], [5.565, 2.122, 6.053], [7.893, 1.701, 9.464], [9.255, 2.196, 2.821], [9.742, 3.429, 9.92], [6.335, 3.72, 10.196], [0.034, 6.397, 9.391], [8.309, 9.342, 4.663], [3.408, 3.233, 7.542], [0.145, 3.243, 4.817], [5.825, 7.329, 9.187], [6.521, 9.363, 0.467], [4.313, 0.328, 0.533], [0.611, 8.862, 8.676], [6.493, 2.004, 1.629], [2.124, 9.407, 1.575], [4.327, 7.841, 7.148], [5.508, 9.984, 8.64], [3.646, 5.511, 3.55], [0.164, 7.411, 6.524], [2.195, 1.673, 1.382], [10.058, 1.155, 0.532], [1.922, 7.062, 1.968], [4.718, 4.808, 6.023], [6.267, 5.904, 4.306], [8.93, 5.356, 8.009], [5.771, 9.647, 2.742], [10.136, 8.403, 0.942], [3.888, 8.731, 4.461], [4.589, 10.351, 6.047], [6.499, 4.796, 1.81], [9.077, 5.665, 5.505], [8.788, 5.485, 2.845], [9.63, 3.013, 7.004], [8.454, 8.635, 9.689], [1.275, 2.032, 6.967], [5.449, 1.935, 8.457], [1.792, 4.515, 1.818], [3.434, 5.995, 8.861], [1.109, 5.771, 4.107], [2.254, 9.084, 6.542]], "Si": [[6.738, 2.727, 9.028], [7.737, 5.894, 1.668], [7.766, 0.121, 5.26], [2.14, 5.641, 2.897], [3.891, 1.519, 1.52], [5.953, 8.362, 1.712], [5.874, 3.453, 1.136], [6.334, 2.505, 4.666], [0.531, 3.459, 6.417], [2.39, 2.154, 8.35], [9.519, 1.858, 9.766], [9.306, 2.539, 4.421], [4.92, 5.014, 4.43], [4.292, 7.345, 8.713], [9.727, 0.831, 2.058], [0.791, 8.843, 7.105], [3.766, 8.886, 6.059]]}}, "run_times": ["melt and quench on the learned potential PET-MAD-S 1.6 (with VASP's single points, to correct its pressure), 6 runs (97 to 102 atoms): 3,414 to 7,618 s each on 4 vCPUs (AMD EPYC, Intel Xeon).", "r²SCAN+rVV10 relaxation in VASP, 6 runs (97 to 102 atoms): 201 to 536 s each on 16 vCPUs (AMD EPYC, Intel Xeon).", "r²SCAN response to a field in VASP, 4 runs (97 to 102 atoms): 532 to 1,075 s each on 16 vCPUs (AMD EPYC, Intel Xeon).", "r²SCAN+rVV10 force constants in VASP, 4 runs (97 to 102 atoms): 427 to 621 s each on 16 vCPUs (AMD EPYC, Intel Xeon).", "r²SCAN+rVV10 elastic constants in VASP, 6 runs (97 to 102 atoms): 605 to 947 s each on 16 vCPUs (AMD EPYC, Intel Xeon).", "HSE06 levels in VASP, 4 runs (97 to 102 atoms): 84 to 169 s each on 16 vCPUs (AMD EPYC).", "r²SCAN optical spectrum in VASP, 4 runs (97 to 102 atoms): 330 to 715 s each on 16 vCPUs (AMD EPYC, Intel Xeon)."]}